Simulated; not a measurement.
{"formula": "Cs2As3", "space_group": "Fmmm", "property": "infrared spectrum", "method": {"name": "r²SCAN+rVV10, from the harmonic vibrations at Γ and the Born charges, with the response to a field in r²SCAN", "program": "dft", "known_error": "In our tests of r²SCAN on 200 measured infrared and Raman lines of 41 crystals, half of the frequencies were within 1.6% and nine in ten within 7%, soft ones worst, but no intensity was compared with a measurement."}, "notes": ["By symmetry, the optical modes are 4Ag + 3B1g + 4B2g + 4B3g, seen in Raman spectra alone; 4B1u + 3B2u + 4B3u, seen in infrared spectra alone; and Au, seen in neither.", "Only a few kinds of bond are examined in naming a mode's motion, so it may also stretch others.", "The lines are at their harmonic, transverse frequencies, and a negative one is imaginary. Stability away from Γ wasn't calculated. Intensities are areas, averaged over directions and for a mole of the formula as it's written. A relative one has the largest as 100, and is null where symmetry forbids the line. Brackets give the direction of the field that is absorbed. Only the main shares of the kinetic energy are given."], "caution": "Some of these results are doubtful; see the notes after them.", "structure": {"cell": {"a": 9.569, "b": 10.469, "c": 15.51}, "sites": [["Cs", "8f", 0.25, 0.25, 0.25], ["Cs", "8h", 0, 0.2275, 0], ["As", "8i", 0, 0, 0.3455], ["As", "16n", 0.2149, 0, 0.4233]], "relaxed_in": "r²SCAN+rVV10", "starting_structure": "a calculated one from the Materials Project"}, "values": {"infrared_active_lines": 11, "strongest_line_cm-1": null, "as_calculated_for_the_unstable_structure": {"strongest_line_cm-1": 71, "its_intensity_km_per_mol": 52.9, "total_intensity_km_per_mol": 218, "highest_polar_longitudinal_frequency_cm-1": 283, "lines": [{"frequency_cm-1": -29, "symmetry": "B3g", "relative_intensity": null, "raman_active": true, "kinetic_energy": "As 95%", "motion": "bends As₆ groups"}, {"frequency_cm-1": 38, "symmetry": "B1g", "relative_intensity": null, "raman_active": true, "kinetic_energy": "Cs 55%, As 45%"}, {"frequency_cm-1": 42, "symmetry": "B3g", "relative_intensity": null, "raman_active": true, "kinetic_energy": "Cs 75%, As 25%"}, {"frequency_cm-1": 43, "symmetry": "B3u (∥ a)", "relative_intensity": 15, "raman_active": false, "kinetic_energy": "Cs 89%"}, {"frequency_cm-1": 44, "symmetry": "B3g", "relative_intensity": null, "raman_active": true, "kinetic_energy": "Cs 89%"}, {"frequency_cm-1": 48, "symmetry": "B2g", "relative_intensity": null, "raman_active": true, "kinetic_energy": "As 72%, Cs 28%", "motion": "turns As₆ groups"}, {"frequency_cm-1": 55, "symmetry": "B1g", "relative_intensity": null, "raman_active": true, "kinetic_energy": "Cs 99%"}, {"frequency_cm-1": 55, "symmetry": "B2u (∥ b)", "relative_intensity": 3, "raman_active": false, "kinetic_energy": "Cs 91%"}, {"frequency_cm-1": 55, "symmetry": "B2g", "relative_intensity": null, "raman_active": true, "kinetic_energy": "Cs 66%, As 34%"}, {"frequency_cm-1": 59, "symmetry": "B1u (∥ c)", "relative_intensity": 2, "raman_active": false, "kinetic_energy": "Cs 96%"}, {"frequency_cm-1": 71, "symmetry": "B1u (∥ c)", "relative_intensity": 100, "raman_active": false, "kinetic_energy": "As 51%, Cs 49%"}, {"frequency_cm-1": 71, "symmetry": "Ag", "relative_intensity": null, "raman_active": true, "kinetic_energy": "Cs 97%"}, {"frequency_cm-1": 76, "symmetry": "B3u (∥ a)", "relative_intensity": 68, "raman_active": false, "kinetic_energy": "Cs 57%, As 43%"}, {"frequency_cm-1": 81, "symmetry": "B3g", "relative_intensity": null, "raman_active": true, "kinetic_energy": "As 69%, Cs 31%", "motion": "turns As₆ groups"}, {"frequency_cm-1": 88, "symmetry": "B2u (∥ b)", "relative_intensity": 16, "raman_active": false, "kinetic_energy": "As 92%", "motion": "bends As₆ groups"}, {"frequency_cm-1": 91, "symmetry": "Au", "relative_intensity": null, "raman_active": false, "kinetic_energy": "As 100%", "motion": "bends As₆ groups"}, {"frequency_cm-1": 93, "symmetry": "B1g", "relative_intensity": null, "raman_active": true, "kinetic_energy": "As 54%, Cs 46%"}, {"frequency_cm-1": 93, "symmetry": "B2u (∥ b)", "relative_intensity": 94, "raman_active": false, "kinetic_energy": "As 54%, Cs 46%"}, {"frequency_cm-1": 109, "symmetry": "Ag", "relative_intensity": null, "raman_active": true, "kinetic_energy": "As 97%", "motion": "bends As₆ groups"}, {"frequency_cm-1": 113, "symmetry": "B2g", "relative_intensity": null, "raman_active": true, "kinetic_energy": "As 94%", "motion": "bends As₆ groups"}, {"frequency_cm-1": 200, "symmetry": "Ag", "relative_intensity": null, "raman_active": true, "kinetic_energy": "As 99%", "motion": "stretches As–As symmetrically"}, {"frequency_cm-1": 201, "symmetry": "B1u (∥ c)", "relative_intensity": 0, "raman_active": false, "kinetic_energy": "As 100%", "motion": "bends As₆ groups"}, {"frequency_cm-1": 218, "symmetry": "B3u (∥ a)", "relative_intensity": 63, "raman_active": false, "kinetic_energy": "As 100%", "motion": "stretches As–As"}, {"frequency_cm-1": 219, "symmetry": "B1u (∥ c)", "relative_intensity": 51, "raman_active": false, "kinetic_energy": "As 100%", "motion": "stretches As–As"}, {"frequency_cm-1": 283, "symmetry": "B3u (∥ a)", "relative_intensity": 0, "raman_active": false, "kinetic_energy": "As 100%", "motion": "stretches As–As antisymmetrically"}, {"frequency_cm-1": 288, "symmetry": "B2g", "relative_intensity": null, "raman_active": true, "kinetic_energy": "As 100%", "motion": "stretches As–As"}, {"frequency_cm-1": 291, "symmetry": "Ag", "relative_intensity": null, "raman_active": true, "kinetic_energy": "As 100%", "motion": "stretches As–As"}]}}, "ground_state": {"method": "r²SCAN+rVV10", "program": "dft", "energy_above_hull_meV_per_atom": 0, "magnetic_order": "none"}, "notes_on_the_results": {"notes": ["The second strongest line, at 93 cm⁻¹, is 94% as strong as the strongest, so a small error could make them change places. No line or strength counts as a value, since the structure is unstable.", "The Born charges, as means over directions and each element's atoms, are 1.23 for Cs and −0.82 for As. A line's dipole needn't follow from the mean Born charges, since their principal values run from 0.44 to 1.91 for Cs and from −1.69 to 0.13 for As.", "An imaginary frequency means that in r²SCAN+rVV10 the crystal would distort along that vibration. Moving the atoms along the vibration at 29i cm⁻¹ would lower the space group to C2/m.", "The remaining notes are on the crystal's structure and ground state.", "At its size, the gap in r²SCAN+rVV10 is typically 20 to 40% too narrow, by our tests, and can be under half the real one."]}, "run_times": {"this_property": ["r²SCAN+rVV10 finite-difference Γ-point phonons with their ground state (10 atoms, 96 k-points): 98 s on 16 vCPUs (Intel Xeon).", "r²SCAN DFPT permittivity and Born charges with their ground state (10 atoms, 96 k-points, further k-points of its own for the field's response): 83 s on 16 vCPUs (AMD EPYC).", "Together these used 48 vCPU-minutes."]}}